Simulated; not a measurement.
{"fragment": "NiCl2", "formula": "NiCl2", "covered_by": "Al*, 12 in the cell, or 12.8 a nm²", "face": "NiAl(110)", "about": "Part of a network of reactions for the thermal atomic layer deposition of NiAl on itself. The slab was cut from the crystal at rev-vdW-DF2's lattice (a = 2.881 Å), and is 6.2 Å thick, with its lowest 50% of atoms held and Al and Ni outermost. In rev-vdW-DF2 it had the lowest surface energy of 8 endings of 5 low-index faces that aren't polar, each in its smallest cell, at chemical potentials midway between those of the film's equilibria with its two neighbouring solids. In rev-vdW-DF2's tests of this slab with Cl, CO and an adatom, a finer k-mesh than the energies' moved an energy of adsorption by up to 0.02 eV (1.2%), a wider cell (where the site was the same) by 0.01 eV (1.1%), and more held layers by 0.04 eV (2.9%), where the percentages are of those energies' mean size.", "method": "Plane-wave PAW DFT in our DFT code. rev-vdW-DF2 made the structures and vibrations, from starts that learned potentials proposed, and r²SCAN+rVV10, optB88-vdW and RPBE are single points on those structures. optB88-vdW is close kin to rev-vdW-DF2, so their agreement shows little. RPBE has no dispersion, so it binds large fragments too weakly, to the slab and to each other. A star marks what is adsorbed. Energies are electronic, with no zero-point energy unless they say so. PET-MAD ran with D3 dispersion. The slab is Al32Ni32, with its lowest 32 atoms held, in a cell of 0.94 nm² by 25 Å, with a dipole correction. Its k-mesh is 2×2 shifted for structures and 3×3 for energies, which are extrapolated from a Gaussian smearing of 0.2 eV. Each energy had a search for lower electronic states. rev-vdW-DF2's also tested for a magnet, and the other methods have spin only where it found one. In a bond or a structure the slab's atoms are marked (s) and the layer's (l), and z is from the slab's highest atom under the layer alone. Atoms count as bonded within 1.22 times the sum of their covalent radii plus 0.1 Å, and hollows of different stacking aren't told apart. Wavenumbers are with the slab held still, so by the reduced mass the stretch of a bond to one of its atoms is too low, by up to about half where that atom is much the lighter. The layer is held still too, so the stretch of a heavy atom's bond to one of its light atoms can be several times too low. The layer serves as the surface. Its atoms stay near their places in the lowest arrangement found in which all touch the slab, and none of the slab's moves by over about 1.8 Å. Each energy is taken against that layer alone. Whatever the equation names is added to the whole layer. Whether such a layer would form, or last at a process's temperature, isn't tested here.", "the_layer_alone_in_rev-vdW-DF2": {"copies_by_their_bonds": {"Al to 2 Al and 2 Ni": 8, "Al to 2 Al": 4}, "contacts_of_bonding_length_between_copies": {"Al–Al": 24}}, "known_errors": ["Against 9 binding energies of H, O and small molecules on Ru, Rh and Ir, derived from measurements, the mean absolute error was 0.33 eV (29% of the mean size) in rev-vdW-DF2, 0.49 (43%) in r²SCAN+rVV10, 0.33 (29%) in optB88-vdW and 0.29 (25%) in RPBE. In rev-vdW-DF2, all of them were too strong. RPBE's error is mostly that of NH₃ and two alkanes, which it binds too weakly or not at all. In rev-vdW-DF2, 7 differences between them of over 0.2 eV (0.61 on average) were 25% off, and 100% had the right sign. So rev-vdW-DF2 missed our pass mark (0.2 eV and 25%, with differences under 50% off and 85% right in sign). Trends between faces are barely tested. No measured case had a halogen, a precursor or a large ligand, or was on Mo or a compound.", "In all 26 whole reactions that were checked against tabulated enthalpies (of metal halides, carbonyls and RuO₄), all four methods put the way from the gaseous precursor to the film too far uphill, by a mean 1.6 to 1.9 eV a molecule (47% to 57% of the mean size). Their spread doesn't show this error, and how it's shared among the steps is unknown.", "That check is of clean faces. Among spectators only two values were checked, water's binding among O on Ru and CO's barrier to burning among O on Rh (with 0.44 of a layer, against the measured 0.5), and the mean absolute error was 0.18 eV (20% of the mean size) in rev-vdW-DF2, 0.33 (37%) in r²SCAN+rVV10, 0.18 (21%) in optB88-vdW and 0.27 (30%) in RPBE. These are too few for a pass.", "A lower arrangement may exist. A fragment that is no step's reactant has seldom had such a start.", "Of 161 random states and tops on covered faces, a search twice as long from another seed found one lower by over 0.1 eV for 29 (18%), by 1.12 eV at most, and only a higher one for 25. It found one for 1 of the 2 that had none.", "In 14 random cases with no spin in the narrower cells, VASP's r²SCAN+rVV10 gave the saddles' heights over their two ends within 0.008 eV of this program's on average (1.0% of their mean size), and 0.04 eV at worst."], "search": "The learned potential PET-MAD relaxed 112 starts, and then 64 changes to the lowest. The starts brought the free molecule down onto the layer, and as that could bond its centre to the surface, 48 more were docked. Another learned potential relaxed the lowest again, with more starts. DFT relaxed 3 of the proposed structures.", "reaction": "NiCl2(g) → NiCl2*", "its_energy_eV": {"covered": {"rev-vdW-DF2": -4.65, "r²SCAN+rVV10": -4.34, "optB88-vdW": -4.71, "RPBE": -3.81, "range": "0.90 eV, 21% of their mean size (0.37 eV without RPBE)", "signs": "agree"}, "clean": {"rev-vdW-DF2": -3.1, "r²SCAN+rVV10": -2.76, "optB88-vdW": -3.09, "RPBE": -2.0}}, "rise_from_the_clean_face_eV": {"rev-vdW-DF2": -1.55, "r²SCAN+rVV10": -1.58, "optB88-vdW": -1.62, "RPBE": -1.81, "range": "0.26 eV, 16% of their mean size (0.07 eV without RPBE)", "signs": "agree"}, "in_rev-vdW-DF2": {"bonded": "Ni to 4 Al; Cl to 1 Al (×2)", "bonded_on_the_clean_face": "Ni to 2 Al and 2 Ni; Cl to 1 Al (×2)", "bonds_to_the_slab_Å": {"Ni1–Al(l)": [2.35, 2.36, 2.36, 2.36], "Cl2–Al(l)": [2.25], "Cl3–Al(l)": [2.25]}, "own_bonds_Å": {"Ni1–Cl2": 2.32, "Ni1–Cl3": 2.32}, "bader_charge_e": -2.93, "bader_charges_e": {"Ni1": -1.51, "Cl2": -0.71, "Cl3": -0.71}, "work_function_eV": {"the_layer_alone": 4.4, "with_it": 5.1}, "structure_Å": "Ni1 0.00 0.00 3.89; Cl2 1.47 -1.04 5.34; Cl3 -1.48 1.04 5.34; Al(l) 1.82 -1.29 3.14; Al(l) -1.82 1.29 3.14; Al(l) -0.81 -1.15 1.99; Al(l) 0.81 1.15 1.99"}, "doubts": ["Some of these results are doubtful; see the notes after them."], "notes_on_the_results": {"doubts": ["On PET-MAD 86 of 112 starts of NiCl2* broke up, so it may split as it lands. Its state is only the lowest that stayed whole."]}, "run_times": ["a search for a fragment's layers with the learned potential PET-MAD (84 atoms): 852 s on 16 vCPUs (AMD EPYC).", "anneals by molecular dynamics, and relaxations with a learned potential, and not DFT (76 atoms): 113 s on one shared H100.", "relaxations with a learned potential, and not DFT, 2 runs (76 to 79 atoms): 1 to 26 s each on one shared H100.", "rev-vdW-DF2 relaxation of a slab in our DFT code, 8 runs (76 to 79 atoms): 21 to 297 s each on 16 vCPUs (AMD EPYC, Intel Xeon).", "rev-vdW-DF2 single point on a slab in our DFT code, with a search for lower electronic states, 4 runs (76 to 79 atoms): 26 to 586 s each on 16 vCPUs (AMD EPYC, Intel Xeon).", "a search for a fragment's poses with the learned potential PET-MAD (79 atoms): 637 s on 16 vCPUs (Intel Xeon).", "r²SCAN+rVV10 single point on a slab in our DFT code, with a search for lower electronic states, 2 runs (76 to 79 atoms): 98 to 132 s each on 16 vCPUs (AMD EPYC, Intel Xeon).", "optB88-vdW single point on a slab in our DFT code, with a search for lower electronic states, 2 runs (76 to 79 atoms): 43 to 60 s each on 16 vCPUs (Intel Xeon).", "RPBE single point on a slab in our DFT code, with a search for lower electronic states, 2 runs (76 to 79 atoms): 23 to 44 s each on 16 vCPUs (AMD EPYC).", "rev-vdW-DF2 force constants of an adsorbate by finite differences in our DFT code (79 atoms): 543 s on 16 vCPUs (Intel Xeon)."]}